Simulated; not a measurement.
{"formula": "ZrNb2Mo2", "space_group": "Cmcm", "property": "plasma frequency and Fermi velocity", "method": {"name": "r²SCAN", "program": "The DFT code and BoltzTraP2 26.3.1", "known_error": "In our tests on 28 metals, its plasma frequencies missed the measured ones by 13% in the median and were mostly too high, most of all in the magnets Fe and FeSn, at 1.7 and 2.6 times the measured."}, "notes": ["BoltzTraP2 interpolated the bands from 1388 irreducible k-points. The sums over the Fermi surface are at 300 K, without spin–orbit coupling. The plasma frequency is Drude's, unscreened. All electrons are taken to have one mean free path λ, which isn't calculated. Correlations that make electrons heavier are left out."], "structure": {"cell": {"a": 3.281, "b": 22.806, "c": 4.745}, "sites": [["Zr", "4c", 0, 0.1465, 0.25], ["Nb", "4c", 0, 0.757, 0.25], ["Nb", "4c", 0, 0.9517, 0.25], ["Mo", "4c", 0, 0.3507, 0.25], ["Mo", "4c", 0, 0.5455, 0.25]], "relaxed_in": "r²SCAN", "starting_structure": "a calculated one from the Alexandria database"}, "values": {"plasma_frequency_eV": 6.07, "rms_fermi_velocity_1e5_m_per_s": 4.93, "resistivity_times_mean_free_path_1e-16_ohm_m2": 7.16, "lowest_plasma_frequency_eV": 5.16, "highest_plasma_frequency_eV": 6.88, "resistivity_times_mean_free_path_along_best_axis_1e-16_ohm_m2": 5.49, "resistivity_times_mean_free_path_along_worst_axis_1e-16_ohm_m2": 10.0}, "ground_state": {"method": "r²SCAN", "program": "dft", "energy_above_hull_meV_per_atom": 86, "magnetic_order": "none"}, "notes_on_the_results": {"notes": ["The plasma frequency is 6.88 eV along a, 6.06 along c and 5.16 along b, with a root mean square of 6.07. On their own k-mesh, these sums have 1.03 states per eV and atom at the Fermi level.", "The resistivity times λ is 5.49 × 10⁻¹⁶ Ω m² along a, 7.26 along c and 10.0 along b, with a harmonic mean of 7.16."]}, "run_times": {"this_property": ["r²SCAN single point with band energies, 8 runs (10 atoms, 336 k-points): from 9 s (bands at 212 k-points) to 23 s (bands at 694 k-points) on 16 vCPUs (AMD EPYC), summing to 2.3 min.", "BoltzTraP2, band interpolation and Boltzmann transport, 4 runs (10 atoms, 12 bands): from 5 s (96 irreducible k-points) to 15 s (1,388 irreducible k-points) on 4 vCPUs (AMD EPYC), summing to 39 s.", "Together these used 40 vCPU-minutes."]}}